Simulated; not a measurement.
{"formula": "Zr2CoRh", "space_group": "Pmn2_1", "property": "Bader charges", "method": {"name": "r²SCAN, with Bader's analysis of the density", "program": "our DFT code", "known_error": "In our tests on over 100 crystals, our DFT code's and VASP's mean charges of an element differed by 0.01 e in the median, and by about 0.3 e at most, in perchlorates, where our DFT code's match a calculation with all the electrons."}, "notes": ["A Bader charge is not an oxidation state: in a salt it's usually smaller, and in an alloy it also counts how the atoms share the space.", "Our own script averages the atoms' charges, and gives any maximum of the density on a bond between two like atoms of a non-metal or metalloid to those atoms.", "Electrons between the atoms, as in an electride, count as an atom's unless the density has a maximum there.", "The remaining notes are on the crystal's structure and ground state.", "r²SCAN puts the magnetic metals Cr, Fe and Co too low in energy beside many of their compounds, so one that has been made can seem unstable, most of all where that element is among its competing phases.", "r²SCAN can give a metal moments that are too large, or that the real one lacks, and can choose the wrong order."], "values": {"mean_charges_e": {"Zr": 1.47, "Co": -1.17, "Rh": -1.76}, "mean_basin_volumes_Å3": {"Zr": 14.3, "Co": 18.0, "Rh": 22.5}}, "structure": {"cell": {"a": 4.373, "b": 6.084, "c": 5.195}, "sites": [["Zr", "2a", 0, 0.0724, 0], ["Zr", "2a", 0, 0.5771, 0.2225], ["Co", "2a", 0, 0.2026, 0.5305], ["Rh", "2a", 0, 0.7025, 0.7037]], "relaxed_in": "r²SCAN", "starting_structure": "a calculated one from the Open Quantum Materials Database"}, "ground_state": {"method": "r²SCAN", "program": "our DFT code", "energy_above_hull_meV_per_atom": 80, "magnetic_order": "antiferromagnetic"}, "run_times": {"this_property": ["Our DFT code, r²SCAN single point with Bader charges, 2 runs (8 atoms, 672 k-points, spin-polarised): 1.9 to 2.2 min each on 16 vCPUs."]}}